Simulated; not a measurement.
{"formula": "BeO", "space_group": "P6_3mc", "property": "the gap in a hybrid made for molecules, with unscreened exchange at long range", "method": {"name": "a long-range corrected hybrid, starting from the crystal as relaxed in r²SCAN", "program": "dft", "settings": {"hybrid": "LC-wPBE"}, "run_in": "LC-ωPBE", "as_run": ["The DFT code calculated the crystal as relaxed in r²SCAN, with no atom moved, in LC-ωPBE, which has no exact exchange at short range and 100% at long range, on PBE."], "in_general": "CAM-B3LYP (Yanai et al., 2004) and LC-ωPBE (Vydrov and Scuseria, 2006) lack a crystal's screening. Spin–orbit coupling and zero-point motion are left out. Allowing for those, in our tests CAM-B3LYP's gaps were 1 to 3 eV too wide in semiconductors and main-group oxides, and LC-ωPBE's 4 to 5, reaching 5 and 7 with partly filled d shells. CAM-B3LYP was within about 1 eV in alkali halides and alkaline-earth fluorides. The DFT code gives the levels and the moments. Our own scripts find the band edges, taking levels between the k-mesh's points from a like hybrid of shorter range."}, "notes": ["The DFT code calculated the crystal as relaxed in r²SCAN, with no atom moved, in LC-ωPBE, which has no exact exchange at short range and 100% at long range, on PBE."], "structure": {"cell": {"a": 2.69, "c": 4.37}, "sites": [["Be", "2b", "1/3", "2/3", 0], ["O", "2b", "1/3", "2/3", 0.3777]], "relaxed_in": "r²SCAN", "starting_structure": "a measured one from the Crystallography Open Database"}, "values": {"band_gap_by_LC-ωPBE_in_eV": 15.32}, "notes_on_the_results": {"notes": ["Band gap (LC-ωPBE): 15.32 eV, direct, at Γ. r²SCAN's own gap is 8.55 eV, and direct."]}, "run_times": {"this_calculation": ["LC-ωPBE single point (4 atoms, 245 k-points): 3 s on 16 vCPUs (Intel Xeon)."]}}